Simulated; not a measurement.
{"formula": "V2Se9", "space_group": "C2/c", "property": "band gap", "method": {"name": "HSE06, without phonons or spin–orbit coupling", "program": "dft", "known_error": "In our tests on 44 magnetic insulators of 3d metals, HSE06 missed the measured gap, mostly an edge of absorption, by 0.7 eV on average, and was usually too wide."}, "notes": ["Whether the gap is direct is judged in the zone of the magnetic cell, which is twice as large as the crystal's primitive cell and folds its bands.", "HSE06 can open a false gap in a magnetic chalcogenide, pnictide or intermetallic compound of V, Cr, Fe, Co or Ni that is really a metal, or make a real gap far too wide: in one of our tests three times the measured one.", "The remaining notes are on the crystal's structure and ground state.", "r²SCAN+rVV10 can choose the wrong magnetic order, or give one to a crystal that really has none."], "structure": {"cell": {"a": 10.705, "b": 12.461, "c": 8.145, "beta": 94.73}, "sites": [["V", "8f", 0.1261, 0.2328, 0.4117], ["Se", "4e", 0, 0.0852, 0.25], ["Se", "8f", 0.0599, 0.1512, 0.9608], ["Se", "8f", 0.1011, 0.3108, 0.1093], ["Se", "8f", 0.1658, 0.341, 0.6761], ["Se", "8f", 0.2396, 0.4139, 0.4441]], "relaxed_in": "r²SCAN+rVV10", "starting_structure": "a calculated one from the Materials Project"}, "values": {"band_gap_eV": 1.63, "gap_type": "indirect", "least_direct_gap_eV": 1.74}, "ground_state": {"method": "r²SCAN+rVV10", "program": "dft", "energy_above_hull_meV_per_atom": 0, "band_gap_eV": 0.89, "magnetic_order": "antiferromagnetic"}, "run_times": {"this_property": ["HSE06 single point with band energies (44 atoms, 4 k-points, bands at 3 k-points, spin-polarised): 13 min on 32 vCPUs (AMD EPYC)."]}}